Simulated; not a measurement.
{"property": "capture of carriers at a defect's level", "host": "4H-SiC", "formula": "SiC", "space_group": "P6_3mc", "defect": "Mg on a site of Si next to P on a site of C", "symbol": "Mg_Si–P_C", "level": "(0/-1)", "lies_on": "the quasi-cubic site of C and the quasi-cubic site of Si", "series": ["Capture at the levels of Mg_Si–P_C in 4H-SiC", "Capture at the (0/-1) level of Mg_Si in 4H-SiC, alone and with a neighbouring defect", "Capture at the (0/-1) level of P_C in 4H-SiC, alone and with a neighbouring defect"], "method": "Every value is calculated by DFT, and not measured, in our plane-wave PAW DFT code. Each is under its method's name: the screened hybrid HSE06; DD-r²SCAN, which is r²SCAN with a share of 1/ε∞ = 0.151 of unscreened exact exchange; the middle-range hybrid HISS; or plain r²SCAN, whose gap is too narrow. The cell has 160 sites, on r²SCAN's lattice, with a shifted 2×2×2 k-mesh and smooth cutoffs centred on 390 eV (HSE06, DD-r²SCAN, HISS and r²SCAN). Each charge's start came from a search of many sites, shapes and spins in r²SCAN and HSE06, on an earlier build. HSE06 relaxed those starts. To find two states that a downhill path joins, one charge's structure is then given the other charge and relaxed. Each method relaxed both states at those spins, and followed each along the line through the minima, with closed shells kept unpolarised. Lower electronic states were searched for at both minima's structures, and not at the other points. The points take a looser SCF tolerance than the default, which moved a test's energy by under 0.2 meV. Where the carrier leaves its orbital on the defect, the difference of the two curves is extended as a straight line. Levels have Kumagai and Oba's correction (Phys. Rev. B 89, 195205), and count from that method's own band edges. The ions beyond the cell are added, as a second vibration that a point charge displaces, to the relaxation energies, Huang–Rhys factors, light, barriers and cross-sections. Cross-sections follow Alkauskas, Yan and Van de Walle (Phys. Rev. B 90, 075202), on each method's anharmonic curves. All take HSE06's electron–phonon coupling with the bands within 26 meV of the edge, uncorrected for the cell's charge, and a point charge's Sommerfeld factor at HSE06's harmonic mean mass. That analysis is by our own code. There is no spin–orbit coupling, dispersion term, vibrational entropy or narrowing of the gap by vibrations.", "lab_check": {"result": "This kind missed most of the marks that were set before it was compared with measurements. Only its levels passed. The figures are HSE06's, mostly for Si, Ge and GaN, and no gate oxide or silicon nitride was checked.", "levels": "Passed in HSE06 and DD-r²SCAN, and missed in the other two. 55 of 57 were found, and missed by 0.13 eV on average (10% of the gap), and by up to 0.67. DD-r²SCAN's missed by 0.13, HISS's by 0.18 and r²SCAN's by 0.28. Differences within a host missed by 0.14 eV, which is 90% of their mean size, though those over 0.2 eV had the right sign in 93% of pairs. The only three in oxides (Ga₂O₃ and ZnO) were all about 0.4 eV too shallow (34 to 71% of their depth). HSE06's gaps of GaN and AlN are 8% too narrow, and the other hybrids' 5 to 16% too wide. Oxides' gaps may be further off.", "relaxation_energies": "Missed. 20 were too large by 0.17 eV on average (53% of the measured mean), as an offset and not a factor, and the other hybrids' were larger still. In GaN about 0.07 eV of that comes from how the measured ones are defined. Changes within a host were good to 28%, and those over 0.1 eV had the right sign in 96% of pairs. Ten phonon energies were 37% too low, largely as they leave out the ions beyond the cell.", "light": "Missed. All 16 energies were too low, by 0.45 eV on average (17%; DD-r²SCAN's missed by 12% and HISS's by 11%) and by up to 1.3 in ZnO, though changes over 0.2 eV within a host all had the right sign. Ten widths in GaN were within 11% on average, but their order was unreliable.", "cross_sections": "Missed badly. 30 of 44 got a value. The 16 that release under three times their relaxation energy were off by a median factor of 10, and by up to 10⁵. The other 14 were off by a median factor of about 6,000, and by up to 10¹⁰ or more, nearly all too low, as were all 7 at attractive centres.", "barriers": "Missed. The cross-sections' own had a value for only 11, which missed by 0.02 eV on average, or as much as their size. Of the 16 classical barriers on the curves, 8 were under 0.1 eV, and the rest were 0.12 to 2.3 eV. So a high barrier or a small cross-section here doesn't show that the real capture is slow."}, "known_error": "A random sample, of 69 levels of 25 defects, was repeated in HSE06 in a cell about twice as large, at one k-point. In gaps over 2 eV the levels moved by 0.3% of the gap on average, the relaxation energies by 1.5% of their mean and the barriers by 5% of theirs. In narrower gaps those were 1.3%, 7% and 27%, the last mostly in a few cases. Cross-sections typically moved under twofold, but at worst by over 10⁵ (in Ge). By the later, fuller set of those repeats, about one in nine distances between the minima, and one in seven Huang–Rhys factors, moved by 10% or more. Searching 26 crossings in all coordinates changed their barriers by about 20% of their mean, and lowered 5 by over 0.1 eV. In a small cell, VASP's HSE06 repeated 172 sums of the two relaxation energies to 0.3% of their mean in the wider gaps, and to 0.5% in the narrower. In one more it ended in another electronic state, and was 55% higher. A barrier that rests on an extended curve is rough. Searching 61 defects again, with three times the random moves, found a lower state at 7 of their 183 stable charges (4%).", "definitions": "Q is the mass-weighted distance along the straight line from the higher charge's minimum (x = 0) to the lower's (x = 1). A charge's relaxation energy is its energy at the other's structure above its own minimum. Its phonon energy is from the cell's curvature along Q about that minimum, and its Huang–Rhys factor counts the phonons in its relaxation. A barrier on the curves is the least classical energy at which the two states meet, with the carrier at its band's edge. Tunnelling or a crossing off the line can make a real activation energy far lower, and a repulsive centre's field adds to it. Marcus's is (released − λ)²/4λ, for the mean relaxation energy λ, where the two are within twofold. A capture is inverted if it releases more than the final charge's relaxation energy. Light's energies are vertical ones, between the level and that band's edge. They're given where they lie in the gap and both charges keep the carrier on the defect, and don't show that it glows. A width is at half height, for a Gaussian. It takes one vibration along the line for all those in the cell, and so is narrower than they would give wherever soft and stiff ones both take part. A cross-section is for direct capture by many phonons alone, into one final structure, and is the coefficient over √(3kT/m), with the density-of-states mass. It leaves out capture through excited or hydrogen-like states, other vibrations, Auger capture and light, so a real one can be far larger. The carrier is taken to be in its band, though many oxides trap holes by themselves. A host's atom between the sites, with an empty site beside it, has sometimes just swung aside by about 1 Å, with its bonds whole. A small v is a vacancy.", "band_gap_eV": {"HSE06": 3.14, "DD-r²SCAN": 3.5, "HISS": 3.68, "r²SCAN": 2.61}, "level_above_valence_band_eV": {"HSE06": 0.86, "DD-r²SCAN": 1.03, "HISS": 1.13, "r²SCAN": 0.58}, "distance_between_the_minima_u½Å": {"HSE06": 0.88, "DD-r²SCAN": 0.9, "HISS": 0.95, "r²SCAN": 0.74}, "longest_move_of_an_atom_Å": {"HSE06": 0.07, "DD-r²SCAN": 0.07, "HISS": 0.08, "r²SCAN": 0.06}, "part_of_each_relaxation_energy_from_ions_beyond_the_cell_eV": 0.09, "states": [{"charge": 0, "net_spin_μB": 1, "structure_in_HSE06": "One Mg lies 0.57 Å from a 4-fold site of Si, with 4 C at 2.03 to 2.52 Å and 1 P at 2.34 Å. One P lies on a 4-fold site of C, with 3 Si at 2.13 to 2.16 Å and 1 Mg at 2.34 Å. Those two atoms are 2.34 Å apart.", "relaxation_energy_eV": {"HSE06": 0.35, "DD-r²SCAN": 0.38, "HISS": 0.46, "r²SCAN": 0.21}, "phonon_energy_meV": {"HSE06": 55, "DD-r²SCAN": 57, "HISS": 59, "r²SCAN": 50}, "Huang_Rhys_factor": {"HSE06": 5.6, "DD-r²SCAN": 6.0, "HISS": 7.1, "r²SCAN": 3.1}}, {"charge": -1, "net_spin_μB": 0, "structure_in_HSE06": "One Mg lies 0.52 Å from a 4-fold site of Si, with 4 C at 2.04 to 2.58 Å and 1 P at 2.32 Å. One P lies on a 4-fold site of C, with 3 Si at 2.13 Å and 1 Mg at 2.32 Å. Those two atoms are 2.32 Å apart.", "relaxation_energy_eV": {"HSE06": 0.41, "DD-r²SCAN": 0.44, "HISS": 0.5, "r²SCAN": 0.33}, "phonon_energy_meV": {"HSE06": 60, "DD-r²SCAN": 62, "HISS": 63, "r²SCAN": 61}, "Huang_Rhys_factor": {"HSE06": 6.1, "DD-r²SCAN": 6.4, "HISS": 7.2, "r²SCAN": 4.6}}], "electron_capture": {"reaction": "Mg_Si–P_C(0) + e⁻ → Mg_Si–P_C(-1)", "centre": "neutral", "energy_released_eV": {"HSE06": 2.28, "DD-r²SCAN": 2.48, "HISS": 2.55, "r²SCAN": 2.03}, "Marcus's_barrier_eV": {"HSE06": 2.34, "DD-r²SCAN": "over 2.5", "HISS": 2.23, "r²SCAN": "over 2.5"}, "emitted_light_eV": {"HSE06": 1.87, "DD-r²SCAN": 2.04, "HISS": 2.05, "r²SCAN": 1.7}, "its_width_at_0_K_eV": {"HSE06": 0.41, "DD-r²SCAN": 0.42, "HISS": 0.45, "r²SCAN": 0.39}, "absorbed_light_that_frees_the_carrier_eV": {"HSE06": 2.64, "DD-r²SCAN": 2.86, "HISS": 3.01, "r²SCAN": 2.23}, "doubts_on_the_cross_section": "In HSE06 the capture releases over three times its relaxation energy, where one vibration gives far too little, and other routes usually take over.", "direct_multiphonon_cross_section_at_300_K_cm²": {"HSE06": "under 1e-24", "DD-r²SCAN": "under 1e-24", "HISS": "under 1e-24", "r²SCAN": "under 1e-24"}, "in_HSE06": {"coupling_eV_per_u½Å": 0.0087, "coupling_taken_at": "Mg_Si–P_C(-1)", "Sommerfeld_factor_at_300_K": 1.0}}, "hole_capture": {"reaction": "Mg_Si–P_C(-1) + h⁺ → Mg_Si–P_C(0)", "centre": "attractive", "energy_released_eV": {"HSE06": 0.86, "DD-r²SCAN": 1.03, "HISS": 1.13, "r²SCAN": 0.58}, "barrier_rests_on_an_extended_curve_in": "HSE06, DD-r²SCAN, HISS and r²SCAN", "Marcus's_barrier_eV": {"HSE06": 0.15, "DD-r²SCAN": 0.23, "HISS": 0.22, "r²SCAN": 0.09}, "emitted_light_eV": {"HSE06": 0.51, "DD-r²SCAN": 0.64, "HISS": 0.67, "r²SCAN": 0.38}, "its_width_at_0_K_eV": {"HSE06": 0.34, "DD-r²SCAN": 0.36, "HISS": 0.41, "r²SCAN": 0.27}, "absorbed_light_that_frees_the_carrier_eV": {"HSE06": 1.27, "DD-r²SCAN": 1.47, "HISS": 1.63, "r²SCAN": 0.91}, "direct_multiphonon_cross_section_at_300_K_cm²": {"HSE06": 1.3e-14, "DD-r²SCAN": 3.5e-15, "HISS": 6e-15, "r²SCAN": 1.9e-14}, "its_range_among_the_hybrids_in_decades": 0.6, "in_HSE06": {"coupling_eV_per_u½Å": 0.09, "coupling_taken_at": "Mg_Si–P_C(0)", "Sommerfeld_factor_at_300_K": 13.0, "coefficient_at_300_K_cm³_per_s": 1.2e-07, "cross_section_cm²": {"150 K": 2.1e-14, "450 K": 1.2e-14}, "its_activation_energy_near_300_K_eV": -0.01}}, "agreement_between_methods": {"the_level_lies": {"in the gap's lower half": "HSE06, DD-r²SCAN, HISS and r²SCAN"}, "the_lower_barrier_on_the_curves_is": {"the hole's": "HSE06, DD-r²SCAN, HISS and r²SCAN"}, "the_electron's_capture_is": {"inverted": "HSE06, DD-r²SCAN, HISS and r²SCAN"}, "the_hole's_capture_is": {"inverted": "HSE06, DD-r²SCAN, HISS and r²SCAN"}, "range_of_λ_among_the_hybrids_as_percent_of_its_mean": 22}, "atoms_in_HSE06": {"orbital_that_takes_the_carrier": "By Löwdin's projections at x = 0.5 and one k-point, which can make like atoms differ, it has 52% on C3 (mostly p), 6% on C5 (mostly p) and 6% on P1 (mostly p), and 7% on the half of the atoms that is furthest from the defect.", "bonds_and_near_distances_that_change_most_Å_from_0_to_-1": ["C3–Mg1 2.128 → 2.041", "Si4–C3 1.887 → 1.818", "C4–Mg1 2.521 → 2.584", "Si6–C3 1.851 → 1.807", "C3–Si5 1.850 → 1.808", "Si3–P1 2.157 → 2.127"], "columns": "atom | place at x = 0, in Å from the defect's middle | move to x = 1, in Å | moments at x = 0 and 1, in μB | Bader charges likewise", "nearest_atoms": ["Mg1 | 0.00 0.04 -1.17 | 0.00 -0.04 0.05 | 0.06 0.00 | 1.63 1.63", "P1 | 0.00 -0.04 1.17 | 0.00 0.04 0.03 | 0.05 0.00 | -2.04 -2.09", "C1 | 1.77 1.02 -1.32 | -0.01 0.00 0.00 | 0.01 0.00 | -2.89 -2.89", "C2 | -1.77 1.01 -1.32 | 0.01 0.00 0.00 | 0.01 0.00 | -2.88 -2.89", "C3 | 0.00 -2.08 -1.31 | 0.00 0.05 -0.01 | 0.46 0.00 | -2.42 -2.89", "Si1 | 1.72 -0.98 2.00 | -0.01 0.00 -0.01 | 0.00 0.00 | 2.79 2.79", "Si3 | 0.00 1.96 1.96 | 0.00 0.01 0.03 | 0.01 0.00 | 2.78 2.79", "C4 | 0.00 0.01 -3.69 | 0.00 -0.01 -0.01 | 0.02 0.00 | -2.85 -2.86", "Si4 | 0.00 -1.82 -3.18 | 0.00 -0.02 0.05 | 0.04 0.00 | 2.84 2.86", "Si5 | 1.58 -2.69 -0.58 | -0.06 0.01 -0.04 | 0.04 0.00 | 2.88 2.88", "Si6 | -1.59 -2.70 -0.58 | 0.06 0.01 -0.04 | 0.04 0.00 | 2.88 2.88", "C5 | 1.55 -4.45 -1.22 | 0.01 -0.01 0.00 | 0.05 0.00 | -2.83 -2.87"]}, "curves_in_HSE06": {"columns": "x | Q in u½Å | the cell's energy in eV above its own minimum, of Mg_Si–P_C(0) | of Mg_Si–P_C(-1). Brackets mark a point that the curve leaves out, as one charge's electrons are changing their state there or before it, and a dash one that wasn't obtained.", "points": ["-3.09 | -2.72 | 2.587 | 4.758", "-2.24 | -1.98 | 1.392 | 3.115", "-1.46 | -1.28 | 0.597 | 1.854", "-0.71 | -0.62 | 0.141 | 0.923", "0.00 | 0.00 | 0.000 | 0.326", "0.25 | 0.22 | 0.018 | 0.185", "0.50 | 0.44 | 0.070 | 0.083", "0.75 | 0.66 | 0.155 | 0.021", "1.00 | 0.88 | 0.266 | 0.000", "1.65 | 1.45 | (0.458) | 0.145", "2.31 | 2.04 | – | 0.608", "2.97 | 2.62 | – | 1.408", "3.66 | 3.22 | – | 2.608"]}, "host_crystal": {"primitive_cell_Å": ["3.0779 0.0000 0.0000", "-1.5390 2.6655 0.0000", "0.0000 0.0000 10.0772"], "supercell_matrix": [[0, 4, 0], [2, -1, -1], [-5, -2, 0]], "nearest_image_Å": 12.3, "means_over_directions_in_r²SCAN": {"optical_permittivity": 6.64, "static_permittivity": 10.0, "mean_longitudinal_optical_phonon_meV": 121}, "masses_of_one_band_and_valley_in_HSE06": {"electron": {"density_of_states": 0.35, "harmonic_mean": 0.34}, "hole": {"density_of_states": 1.6, "harmonic_mean": 0.68}}}, "run_times": ["HSE06 relaxation and search for lower electronic states in our DFT code, 3 runs (160 atoms): 22 to 26 s each on one H100.", "HSE06 in our DFT code: both charges' relaxations, the points of both curves, and the searches for lower electronic states (160 atoms): 160 s on one H100.", "HSE06 relaxation of the perfect supercell, and band edges in the primitive cell, in our DFT code (160 atoms): 12 s on one H200.", "HSE06 electron–phonon couplings with the band edges in our DFT code (160 atoms): 110 s on one H100.", "DD-r²SCAN in our DFT code: both charges' relaxations, the points of both curves, and the searches for lower electronic states (160 atoms): 258 s on one H100.", "DD-r²SCAN relaxation of the perfect supercell, and band edges in the primitive cell, in our DFT code (160 atoms): 15 s on one H100.", "HISS in our DFT code: both charges' relaxations, the points of both curves, and the searches for lower electronic states (160 atoms): 202 s on one H100.", "HISS relaxation of the perfect supercell, and band edges in the primitive cell, in our DFT code (160 atoms): 33 s on one H200.", "r²SCAN in our DFT code: both charges' relaxations, the points of both curves, and the searches for lower electronic states (160 atoms): 793 s on 32 vCPUs (Intel Xeon 6975P-C).", "r²SCAN relaxation of the perfect supercell, and band edges in the primitive cell, in our DFT code (160 atoms): 17 s on 32 vCPUs (AMD EPYC)."]}